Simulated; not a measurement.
{"formula": "CaIn2F8", "space_group": "C2/m", "property": "spin–orbit splittings at the band edges", "method": {"name": "r²SCAN with spin–orbit coupling", "program": "dft", "known_error": "In our tests on 11 semiconductors with no atom heavier than tellurium, r²SCAN's split-off energies were typically 5% under the measured ones (in Carrier and Wei, arXiv:cond-mat/0403409), while its gaps are usually too narrow, and its spin splittings have had only one test against measurement (Sakano et al., arXiv:1205.3005)."}, "notes": ["The bands, and so the gap, were made self-consistent with spin–orbit coupling, with no atom moved.", "The crystal has an inversion, which with time reversal keeps every level twofold, so no band's spins are split.", "Coordinates of k are in the reciprocal axes of the conventional cell.", "The remaining notes are on the crystal's structure and ground state.", "The gap of a halide in r²SCAN is typically 25 to 35% too narrow, by our tests."], "structure": {"cell": {"a": 8.886, "b": 6.689, "c": 5.512, "beta": 103.21}, "sites": [["Ca", "2a", 0, 0, 0], ["In", "4i", 0.3192, 0, 0.5561], ["F", "4i", 0.1883, 0, 0.811], ["F", "4i", 0.438, 0, 0.2683], ["F", "8j", 0.1433, 0.1921, 0.3206]], "relaxed_in": "r²SCAN", "starting_structure": "a calculated one from the Alexandria database"}, "values": {"r²SCAN_gap_without_the_coupling_eV": 5.46, "r²SCAN_gap_with_the_coupling_eV": 5.46, "valence_top_at": "near k = (0.08, 0.25, 0.17)", "conduction_bottom_at": "Γ", "valence_spin_splitting_meV": 0, "valence_spin_splitting_coefficient_α_eV_Å": 0, "conduction_spin_splitting_meV": 0, "conduction_spin_splitting_coefficient_α_eV_Å": 0}, "ground_state": {"method": "r²SCAN", "program": "dft", "energy_above_hull_meV_per_atom": 33, "magnetic_order": "none"}, "notes_on_the_results": {"notes": ["Without the coupling, neither edge is a threefold level that lies clear of the other bands, so no split-off energy is given."]}, "run_times": {"this_property": ["r²SCAN+SOC single point with band energies (11 atoms, 60 k-points, with a search for the band edges over many further k-points): 8 s on 16 vCPUs (AMD EPYC)."]}}